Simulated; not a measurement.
{"formula": "BaAuSF", "space_group": "Cmme", "property": "point defect", "of": {"defect": "N on S's site"}, "method": {"name": "HSE06 supercell at one k-point, with the atoms held where r²SCAN left them after a search in PBEsol, and corrected for its size", "program": "VASP 6.6.1, with our DFT code for the band gap and the permittivities, and pydefect 0.10.1 for the correction"}, "notes": ["Charges from +1 to −1 were calculated, in a supercell of 48 atoms whose images lie 9.9 Å apart. There, at one mean-value k-point, away from Γ, VASP relaxed nine defect structures with PBEsol, and then, with r²SCAN, the best at each charge that the defect held. A relaxation stops, often at its first step in the second functional, once it is predicted to gain under 4 meV more in the first or 8 meV in the second, and that gain is counted. One that runs out of steps may have up to 50 meV left. The size correction (after Kumagai and Oba) uses a static permittivity of 10.0 to 11.9 by axis.", "Only the nearest neighbours are listed, so longer bonds may be left out.", "The remaining notes are on the crystal's structure and ground state.", "In our tests on compounds of Rh, Ir, Pd, Pt or Au with oxygen or a halogen, the gap in r²SCAN was typically 30 to 50% narrower than HSE06's, which may itself be too wide.", "With spin–orbit coupling a gap in r²SCAN is usually too narrow, so it needn't be nearer the real one than the gap without."], "structure": {"cell": {"a": 6.247, "b": 6.217, "c": 9.185}, "sites": [["Ba", "4g", 0, 0.25, 0.3389], ["Au", "4e", 0.25, 0.25, 0], ["S", "4g", 0, 0.25, 0.8078], ["F", "4b", 0.25, 0, 0.5]], "relaxed_in": "r²SCAN", "starting_structure": "a guess, made by putting other elements into another crystal's structure, and relaxing or resizing it with learned potentials"}, "values": {"host_band_gap_eV": 2.36, "stable_charges": [0, -1], "transition_levels": [{"charges": "0/-1", "above_valence_band_eV": 1.37, "below_conduction_band_eV": 0.98}]}, "ground_state": {"method": "r²SCAN", "program": "our DFT code", "energy_above_hull_meV_per_atom": 0, "magnetic_order": "none"}, "notes_on_the_results": {"notes": ["VASP then ran HSE06 on three of the defect's structures and on the perfect cell, with the atoms held. Those are the states that were stable in r²SCAN or might become so, and the hybrid hasn't tested any other charge. The valence-band top is the perfect cell's highest level, moved by r²SCAN's step from its k-point to the true top, and the gap of 2.4 eV is HSE06's by our DFT code. These values leave out spin–orbit coupling, which narrows the ground state's gap by 0.19 eV.", "As the Fermi level rises through the gap, the defect's charge goes from 0 to −1. (0/−1) lies 1.37 eV above the valence-band top and 0.98 eV below the conduction-band bottom. No positive state was found to be stable in the gap.", "Counting from the valence-band top, the study from r²SCAN's energies, in the same gap, has (0/−1) at 1.27 eV.", "At a charge of −1, it has 2 Au at 2.07 Å, where S had 2 Au at 2.36 Å. At a charge of 0, with one unpaired electron and 77% of the atoms' spin on one N, it has 2 Au at 2.02 Å, where S had 2 Au at 2.36 Å, and lies 0.3 Å off the site."], "on_the_method": {"known_error": "Only two deep acceptors' levels were checked, which were 0.06 and 0.13 eV deeper than measured."}}, "run_times": {"this_property": ["Our DFT code, HSE06 single point with band energies (8 atoms, 75 k-points, bands at 2 k-points): 29 s on 16 vCPUs (AMD EPYC).", "Our DFT code, r²SCAN single point with band energies (8 atoms, 128 k-points, bands at 4 k-points): 15 s on 4 vCPUs (Intel Xeon).", "Our DFT code, r²SCAN DFPT Γ-point phonons, permittivity and Born charges with their ground state (8 atoms, 72 k-points, further k-points of its own for the field's response): 55 s on 16 vCPUs (AMD EPYC).", "pydefect, finite-size charge corrections, 10 runs: 2 s each on 4 vCPUs, summing to 20 s.", "Its runs, timed or not, include those on the perfect crystal, and the semilocal search for the defect's structures."]}}